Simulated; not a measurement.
{"formula": "CeOBr2", "space_group": "P6_3/mmc", "property": "spin–orbit splittings at the band edges", "method": {"name": "r²SCAN with spin–orbit coupling", "program": "dft", "known_error": "In our tests on 11 semiconductors with no atom heavier than tellurium, r²SCAN's split-off energies were typically 5% under the measured ones (in Carrier and Wei, arXiv:cond-mat/0403409), while its gaps are usually too narrow, and its spin splittings have had only one test against measurement (Sakano et al., arXiv:1205.3005)."}, "notes": ["The bands, and so the gap, were made self-consistent with spin–orbit coupling, with no atom moved.", "The crystal has an inversion, which with time reversal keeps every level twofold, so no band's spins are split.", "Coordinates of k are in the reciprocal axes of the conventional cell."], "caution": "Some of these results are doubtful; see the notes after them.", "structure": {"cell": {"a": 3.865, "c": 14.518}, "sites": [["Ce", "2b", 0, 0, 0.25], ["O", "2c", "1/3", "2/3", 0.25], ["Br", "4f", "1/3", "2/3", 0.6056]], "relaxed_in": "r²SCAN+rVV10", "starting_structure": "a calculated one, made by putting other elements into a structure from the Materials Project or the Crystallography Open Database and relaxing it with the learned potential PET-OMat"}, "values": {"r²SCAN_gap_without_the_coupling_eV": 1.06, "r²SCAN_gap_with_the_coupling_eV": 0.79, "valence_top_at": "Γ", "conduction_bottom_at": "near k = (0.44, 0.08, 0)", "valence_spin_splitting_meV": 0, "valence_spin_splitting_coefficient_α_eV_Å": 0, "conduction_spin_splitting_meV": 0, "conduction_spin_splitting_coefficient_α_eV_Å": 0}, "ground_state": {"method": "r²SCAN+rVV10", "program": "dft", "energy_above_hull_meV_per_atom": 5, "magnetic_order": "none"}, "notes_on_the_results": {"notes": ["Without the coupling, the valence edge at Γ has three levels within 7.7 meV. With it, the second pair of levels there lies 24 meV lower than the first, and the third 144 meV lower. The closest fit to one threefold level has a split-off energy of 131 meV. That doesn't count as a value, since without the coupling another level lies only 141 meV beyond them, and may be among those pairs.", "Without the coupling, the conduction edge isn't a threefold level that lies clear of the other bands, so it gets no split-off energy.", "The remaining notes are on the crystal's structure and ground state.", "The crystal lies 5 meV per atom above another structure of this formula, one built by analogy with a form of CeBr₂Cl, in space group P2_1/m.", "At its size, the gap in r²SCAN+rVV10 is typically 20 to 40% too narrow, by our tests, and can be under half the real one."]}, "run_times": {"this_property": ["r²SCAN single point, 2 runs (8 atoms): 5 s (72 k-points) and 10 s (300 k-points) on 4 vCPUs (Intel Xeon).", "r²SCAN single point with band energies, 2 runs (8 atoms, 72 k-points): 10 s (bands at 18 k-points) and 13 s (bands at 56 k-points) on 4 vCPUs (Intel Xeon).", "r²SCAN+SOC single point with band energies (8 atoms, 72 k-points, with a search for the band edges over many further k-points): 8 s on 16 vCPUs (Intel Xeon).", "Together these used 4.7 vCPU-minutes."]}}